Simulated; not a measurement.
{"formula": "AgInGeTe4", "space_group": "I-4", "property": "point defect", "of": {"defect": "In on Ge's site"}, "method": {"name": "r²SCAN+rVV10 supercell at one k-point, searched from several starting structures in PBEsol, corrected for its size, and set against HSE06's band edges", "program": "VASP 6.6.1, with our DFT code for the band edges and the permittivity, and pydefect 0.10.1 for the correction"}, "notes": ["Charges from +1 to −1 were calculated, in a supercell of 56 atoms whose images lie 12.3 Å apart. There, at one mean-value k-point, away from Γ, VASP relaxed seven defect structures with PBEsol, and then, with r²SCAN+rVV10, the best at each charge that the defect held. A relaxation stops, often at its first step in the second functional, once it is predicted to gain under 4 meV more in the first or 8 meV in the second, and that gain is counted. One that runs out of steps may have up to 50 meV left. The size correction (after Kumagai and Oba) uses a static permittivity of 13.3 to 14.3 by axis.", "Only the nearest neighbours are listed, so longer bonds may be left out.", "The remaining notes are on the crystal's structure and ground state.", "r²SCAN+rVV10 puts Cu's and Ag's filled d levels too high, so such a compound's gap is typically 0.6 to 1.1 eV too narrow, and can close.", "With spin–orbit coupling a gap in r²SCAN+rVV10 is usually too narrow, so it needn't be nearer the real one than the gap without."], "structure": {"cell": {"a": 6.145, "c": 11.901}, "sites": [["Ag", "2a", 0, 0, 0], ["In", "2c", 0, 0.5, 0.25], ["Ge", "2b", 0, 0, 0.5], ["Te", "8g", 0.2054, 0.2677, 0.6329]], "relaxed_in": "r²SCAN+rVV10", "starting_structure": "a guess, made by putting other elements into another crystal's structure, and relaxing or resizing it with learned potentials"}, "values": {"host_band_gap_eV": 1.35, "stable_charges": [0, -1], "transition_levels": [{"charges": "0/-1", "above_valence_band_eV": 0.03, "below_conduction_band_eV": 1.32, "kind": "shallow acceptor"}], "formation_energy_with_fermi_level_at_valence_band_top_eV": {"0": 0.86, "-1": 0.89}, "formation_energy_with_fermi_level_in_mid_gap_eV": 0.22, "growth_for_these_energies": {"favours_the_defect": "most", "chemical_potentials_from_elements_at_0_K_eV": {"In": -1.1, "Ge": -0.23}, "in_equilibrium_with": ["elemental Te", "solid AgInTe₂ from the Materials Project", "solid InGeTe₃ (structure by analogy)"]}, "opposite_growth": {"chemical_potentials_from_elements_at_0_K_eV": {"In": -1.27, "Ge": -0.14}, "in_equilibrium_with": ["elemental Te", "solid Ag₈GeTe₆ (structure by analogy)", "solid GeTe from Alexandria"], "adds_to_formation_energy_eV": 0.27}}, "ground_state": {"method": "r²SCAN+rVV10", "program": "our DFT code", "energy_above_hull_meV_per_atom": 0, "magnetic_order": "none"}, "notes_on_the_results": {"notes": ["Aligned by the mean electrostatic potential, HSE06's valence-band top lies 0.22 eV below r²SCAN+rVV10's, and its conduction-band bottom 0.20 eV above r²SCAN+rVV10's, whose gap is 0.93 eV with the supercell's settings. These values leave out spin–orbit coupling, which narrows the ground state's gap by 0.24 eV. Unless it is said below, a deep level stays put while those edges move, so its depth changes by that edge's shift.", "The level (0/−1) is shallow: no deeper state of its hole was found by a search that began in PBEsol, and a hydrogen-like model with a calculated band mass of 0.42 free-electron masses binds it by roughly 0.031 eV.", "At a charge of −1, it has 4 Te at 2.77 Å, where Ge had 4 Te at 2.61 Å.", "With the Fermi level less than 0.46 eV below the conduction-band bottom its energy is below zero, so it would form until it had pushed the Fermi level back."], "on_the_method": {"known_error": "This sort of defect wasn't checked systematically, but donors' levels deeper than 0.1 eV were 0.4 eV from measured ones on average, and anion vacancies' 0.6 eV; formation energies were 0.5 eV off for Schottky and Frenkel pairs, nearly all in halides, and a like calculation of neutral oxygen vacancies was 0.8 eV off."}}, "run_times": {"this_property": ["Our DFT code, r²SCAN single point, 2 runs (7 atoms): 10 s (4×4×4 k-mesh) and 28 s (200 k-points) on 4 vCPUs (AMD EPYC).", "Our DFT code, r²SCAN single point with band energies, 2 runs (7 atoms, 5×5×5 k-mesh): 14 s (bands at 6 k-points) and 27 s (bands at 87 k-points) on 4 vCPUs (AMD EPYC).", "Our DFT code, HSE06 single point with band energies (7 atoms, 75 k-points, bands at 2 k-points): 72 s on 16 vCPUs (AMD EPYC).", "Our DFT code, HSE06 single point (7 atoms, 75 k-points): 80 s on 16 vCPUs (AMD EPYC).", "Our DFT code, r²SCAN single point with band energies (7 atoms, 75 k-points, bands at 4 k-points): 8 s on 4 vCPUs (AMD EPYC).", "Our DFT code, r²SCAN DFPT Γ-point phonons, permittivity and Born charges with their ground state (7 atoms, 5×5×5 k-mesh, 7×7×7 k-mesh for the density and further k-points of its own for the field's response): 2.8 min on 16 vCPUs (AMD EPYC).", "pydefect, finite-size charge corrections, 6 runs: 2 s each on 4 vCPUs (Intel Xeon), summing to 12 s.", "Its runs, timed or not, include those on the perfect crystal, and any on an element, but not those behind its hull of competing phases."]}}